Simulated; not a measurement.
{"series": "β-Hydride elimination from nPr in Sn(nPr)Z3, in the gas", "what_changes": "the ligand Z, which stays", "about": "These values are gathered from the members' own records, and the series may have further members that aren't given here. A pair of members is compared in the methods that have both. The methods disagree on it if two put it in opposite orders, each by more than any stated margin, and it's otherwise too close to tell if one is within that margin. Signs are counted likewise. A percentage is null where the mean size is within the margin. Agreement between methods doesn't show that they're right.", "quantities": [{"quantity": "the reaction's enthalpy at 298 K, in kJ/mol", "methods_and_checks": ["Single points, in Gaussian bases, on PBE0-D3(BJ) structures, with shared vibrational and spin–orbit terms. CCSD(T) is in a triple-zeta basis, with MP2's correction to quadruple zeta. A member may never have been made. The check that follows covers only the members that are marked as within it. On 16 measured enthalpies of reductive elimination (of H2, CH4, SiH4 or a halogen, mostly from groups 13 and 14), ωB97M-V is off by a mean of 11 kJ/mol (3.7%), and passes the marks that were set beforehand."], "members": [{"member": "SnH3(nPr) (Z = H)", "ωB97M-V": 92.6, "PBE0-D3(BJ)": 103.7, "r²SCAN-D4": 94.6, "ωB97M(2)": 95.9, "CCSD(T)": 93.9}, {"member": "SnMe3(nPr) (Z = Me)", "ωB97M-V": 96.4, "PBE0-D3(BJ)": 106.0, "r²SCAN-D4": 96.8, "ωB97M(2)": 98.6, "CCSD(T)": 97.4}, {"member": "Sn(nPr)4 (Z = nPr, propyl)", "ωB97M-V": 103.5, "PBE0-D3(BJ)": 111.4, "r²SCAN-D4": 101.6, "ωB97M(2)": 104.5, "CCSD(T)": 103.3}, {"member": "Sn(nPr)Cl3 (Z = Cl)", "ωB97M-V": 124.5, "PBE0-D3(BJ)": 136.4, "r²SCAN-D4": 128.1, "ωB97M(2)": 127.7, "CCSD(T)": 125.9}], "agreement": {"margin": 4.0, "all methods": {"on_each_member's_sign": {"agree": 4, "disagree": 0}, "on_each_pair's_order": {"agree": 5, "disagree": 0, "too_close_to_tell": 1}}, "PBE0-D3(BJ) against ωB97M-V": {"on_each_member's_sign": {"agree": 4, "disagree": 0}, "on_each_pair's_order": {"agree": 5, "disagree": 0, "too_close_to_tell": 1}, "mean_difference": 10.1, "mean_absolute_difference_as_percent_of_the_mean_size": 9.7, "mean_absolute_difference_in_changes_between_members_as_percent_of_their_mean_size": 13.1}, "r²SCAN-D4 against ωB97M-V": {"on_each_member's_sign": {"agree": 4, "disagree": 0}, "on_each_pair's_order": {"agree": 5, "disagree": 0, "too_close_to_tell": 1}, "mean_difference": 1.02, "mean_absolute_difference_as_percent_of_the_mean_size": 1.9, "mean_absolute_difference_in_changes_between_members_as_percent_of_their_mean_size": 17.6}, "ωB97M(2) against ωB97M-V": {"on_each_member's_sign": {"agree": 4, "disagree": 0}, "on_each_pair's_order": {"agree": 5, "disagree": 0, "too_close_to_tell": 1}, "mean_difference": 2.43, "mean_absolute_difference_as_percent_of_the_mean_size": 2.3, "mean_absolute_difference_in_changes_between_members_as_percent_of_their_mean_size": 7.7}, "CCSD(T) against ωB97M-V": {"on_each_member's_sign": {"agree": 4, "disagree": 0}, "on_each_pair's_order": {"agree": 5, "disagree": 0, "too_close_to_tell": 1}, "mean_difference": 0.875, "mean_absolute_difference_as_percent_of_the_mean_size": 0.9, "mean_absolute_difference_in_changes_between_members_as_percent_of_their_mean_size": 5.0}}}, {"quantity": "the saddle point's enthalpy over the separate reactants at 298 K, in kJ/mol", "methods_and_checks": ["Single points, in Gaussian bases, on PBE0-D3(BJ) structures, with shared vibrational and spin–orbit terms. CCSD(T) is in a triple-zeta basis, with MP2's correction to quadruple zeta. A member may never have been made. The check that follows covers only the members that are marked as within it. A check on 9 measured activation energies (of β-hydride elimination from alkyls of B, Al and Ga, and of the decay of SiH4, Si2H6 and GeH4) missed its marks, as only 5 gave a saddle in PBE0. With ωB97M-V added for such saddles, 9 of the same cases give one, and ωB97M-V is off by a mean of 10 kJ/mol (6.3%), and most on Si2H6, whose saddle lies under its products. Its changes between like molecules are 83% off, and too few are clear for a verdict."], "members": [{"member": "SnH3(nPr) (Z = H)", "ωB97M-V": 329.0, "PBE0-D3(BJ)": 320.2, "r²SCAN-D4": 307.7, "ωB97M(2)": 336.6, "CCSD(T)": 334.4}, {"member": "SnMe3(nPr) (Z = Me)", "ωB97M-V": 312.2, "PBE0-D3(BJ)": 303.4, "r²SCAN-D4": 287.3, "ωB97M(2)": 316.8, "CCSD(T)": 315.2}, {"member": "Sn(nPr)4 (Z = nPr, propyl)", "ωB97M-V": 302.5, "PBE0-D3(BJ)": 292.0, "r²SCAN-D4": 277.7, "ωB97M(2)": 305.7, "CCSD(T)": 305.7}, {"member": "Sn(nPr)Cl3 (Z = Cl)", "ωB97M-V": 287.2, "PBE0-D3(BJ)": 281.4, "r²SCAN-D4": 268.3, "ωB97M(2)": 292.2, "CCSD(T)": 293.7}], "agreement": {"margin": 4.0, "all methods": {"on_each_member's_sign": {"agree": 4, "disagree": 0}, "on_each_pair's_order": {"agree": 6, "disagree": 0}}, "PBE0-D3(BJ) against ωB97M-V": {"on_each_member's_sign": {"agree": 4, "disagree": 0}, "on_each_pair's_order": {"agree": 6, "disagree": 0}, "mean_difference": -8.48, "mean_absolute_difference_as_percent_of_the_mean_size": 2.8, "mean_absolute_difference_in_changes_between_members_as_percent_of_their_mean_size": 10.4}, "r²SCAN-D4 against ωB97M-V": {"on_each_member's_sign": {"agree": 4, "disagree": 0}, "on_each_pair's_order": {"agree": 6, "disagree": 0}, "mean_difference": -22.5, "mean_absolute_difference_as_percent_of_the_mean_size": 7.3, "mean_absolute_difference_in_changes_between_members_as_percent_of_their_mean_size": 15.9}, "ωB97M(2) against ωB97M-V": {"on_each_member's_sign": {"agree": 4, "disagree": 0}, "on_each_pair's_order": {"agree": 6, "disagree": 0}, "mean_difference": 5.1, "mean_absolute_difference_as_percent_of_the_mean_size": 1.7, "mean_absolute_difference_in_changes_between_members_as_percent_of_their_mean_size": 10.1}, "CCSD(T) against ωB97M-V": {"on_each_member's_sign": {"agree": 4, "disagree": 0}, "on_each_pair's_order": {"agree": 6, "disagree": 0}, "mean_difference": 4.52, "mean_absolute_difference_as_percent_of_the_mean_size": 1.5, "mean_absolute_difference_in_changes_between_members_as_percent_of_their_mean_size": 9.4}}}]}